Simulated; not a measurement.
{"formula": "ZnWN2", "space_group": "P6_3/mmc", "property": "point defect", "of": {"defect": "interstitial H"}, "method": {"name": "r²SCAN supercell at one k-point, searched from several starting structures in PBEsol, corrected for its size, and set against HSE06's band edges", "program": "VASP 6.6.1, with our DFT code for the band edges and the permittivity, and pydefect 0.10.1 for the correction", "known_error": "Hydrogen's levels were 0.07 eV from measured ones on average in eight semiconductors; formation energies were 0.5 eV off for Schottky and Frenkel pairs, nearly all in halides, and a like calculation of neutral oxygen vacancies was 0.8 eV off."}, "notes": ["Charges from +1 to −1 were calculated, in a supercell of 96 atoms whose images lie 10.1 Å apart. There, at one mean-value k-point, away from Γ, VASP relaxed eleven defect structures with PBEsol, and then, with r²SCAN, the best at each charge that the defect held. A relaxation stops, often at its first step in the second functional, once it is predicted to gain under 4 meV more in the first or 8 meV in the second, and that gain is counted. One that runs out of steps may have up to 50 meV left. The size correction (after Kumagai and Oba) uses a static permittivity of 18 to 36 by axis.", "H₂ is taken as no richer than at 1000 K and 1 bar, and all else is at 0 K.", "Only its likeliest places were calculated, so a lower one may have been missed. Only the nearest neighbours are listed, so longer bonds may be left out."], "caution": "The crystal's structure or ground state is in some doubt; see the notes after the results.", "values": {"host_band_gap_eV": 0.96, "stable_charges": [1, 0], "transition_levels": [{"charges": "+1/0", "above_valence_band_eV": 0.95, "below_conduction_band_eV": 0.01, "kind": "shallow donor"}], "formation_energy_with_fermi_level_at_valence_band_top_eV": {"+1": 2.31, "0": 3.26, "-1": 4.25}, "formation_energy_with_fermi_level_in_mid_gap_eV": 2.79, "growth_for_these_energies": {"favours_the_defect": "most", "chemical_potentials_from_elements_at_0_K_eV": {"H": -0.71}, "in_equilibrium_with": ["H₂ gas at 1000 K and 1 bar"]}}, "structure": {"cell": {"a": 2.904, "c": 10.768}, "sites": [["Zn", "2a", 0, 0, 0], ["W", "2c", "1/3", "2/3", 0.25], ["N", "4f", "1/3", "2/3", 0.6294]], "relaxed_in": "r²SCAN", "starting_structure": "a calculated one from the Open Quantum Materials Database"}, "ground_state": {"method": "r²SCAN", "program": "our DFT code", "energy_above_hull_meV_per_atom": 35, "magnetic_order": "none"}, "notes_on_the_results": {"notes": ["Aligned by the mean electrostatic potential, HSE06's valence-band top lies 0.26 eV below r²SCAN's, and its conduction-band bottom 0.21 eV above r²SCAN's, whose gap is 0.48 eV with the supercell's settings. These values leave out spin–orbit coupling, which hardly changes the ground state's gap. Unless it is said below, a deep level stays put while those edges move, so its depth changes by that edge's shift.", "The level (+1/0) is shallow: no deeper state of its electron was found by a search that began in PBEsol, and a hydrogen-like model with a calculated band mass of 0.47 free-electron masses binds it by under 0.01 eV. No negative state was found to be stable in the gap (though the crossing (+1/−1) lies only 0.01 eV inside the conduction band).", "At a charge of +1, it has 1 N at 1.03 Å.", "At a charge of −1 it or the atoms near it can rearrange, but the best such structure that was found misses being stable by 0.03 eV where it comes nearest: it has 3 Zn at 1.64 to 1.79 Å and 1 N at 1.81 Å.", "The remaining notes are on the crystal's structure and ground state.", "Another structure of this formula, one built by analogy with a form of ZnMoN₂, in space group P6_3mc, lies 24 meV per atom below the crystal.", "In r²SCAN, a gap as narrow as this crystal's is often half the real one, or less."]}, "run_times": {"this_property": ["Our DFT code, r²SCAN single point (8 atoms, 192 k-points): 8 s on 4 vCPUs (Intel Xeon Platinum 8375C).", "Our DFT code, HSE06 single point with band energies (8 atoms, 243 k-points, bands at 2 k-points): 37 s on 16 vCPUs (AMD EPYC).", "Our DFT code, HSE06 single point (8 atoms, 243 k-points): 33 s on 16 vCPUs (Intel Xeon).", "Our DFT code, r²SCAN single point with band energies (8 atoms, 300 k-points, bands at 4 k-points): 6 s on 4 vCPUs (AMD EPYC).", "Our DFT code, r²SCAN DFPT Γ-point phonons, permittivity and Born charges with their ground state (8 atoms, 243 k-points, further k-points of its own for the field's response): 15 s on 16 vCPUs (AMD EPYC).", "pydefect, finite-size charge corrections, 11 runs: 2 to 3 s each on 4 vCPUs (AMD EPYC), summing to 23 s.", "Its runs, timed or not, include those on the perfect crystal, and any on an element, but not those behind its hull of competing phases."]}}